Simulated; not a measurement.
{"formula": "C7H7N5", "space_group": "P2_1/c", "property": "refractive index and optical absorption", "method": {"name": "r²SCAN+rVV10 by independent particles, moved to HSE06's gap, without excitons, local fields, phonons or spin–orbit coupling", "program": "dft", "known_error": "In our tests on three crystals of molecules or rare-gas atoms the refractive index was 6 to 9% too high, partly because their relaxed cells are denser than the measured ones."}, "notes": ["Local fields, which are strong in a molecule or a molecular ion, would lower the index most along its bonds, and can halve the birefringence.", "The onsets rest on HSE06's gap, which is too narrow in such crystals, and leave out excitons, which lower a real edge and so take back much of that error, or reverse it. In our two tests, that gap lay 0.3 and 0.4 eV above the measured edge of absorption.", "The remaining notes are on the crystal's structure and ground state.", "In a crystal of molecules, the gap in r²SCAN+rVV10 was typically 35 to 45% narrower than by G₀W₀ in our tests."], "values": {"refractive_index_at_long_wavelengths": 1.8, "electronic_permittivity": 3.25, "refractive_index_at_589_nm": 1.86, "refractive_index_at_589_nm_by_polarisation": {"along a": 1.59, "along b": 1.96, "perpendicular to the ab plane": 2.01}, "birefringence_at_long_wavelengths": 0.356, "birefringence_at_589_nm": 0.415, "abbe_number": 16, "onset_of_direct_absorption_at_1_per_μm_eV": 3.54, "onset_above_band_gap_eV": 0.05, "onset_of_direct_absorption_at_10_per_μm_eV": 3.7, "direct_absorption_at_589_nm_per_μm": 0, "efficiency_of_an_ideal_solar_cell_0.5_μm_thick_by_direct_absorption_percent": 1.1}, "structure": {"cell": {"a": 7.129, "b": 7.827, "c": 14.669, "beta": 117.27}, "sites": [["C", "4e", 0.0417, 0.1139, 0.135], ["C", "4e", 0.1067, 0.6459, 0.9132], ["C", "4e", 0.2236, 0.5036, 0.9789], ["C", "4e", 0.3091, 0.5155, 0.0854], ["C", "4e", 0.354, 0.2313, 0.9909], ["C", "4e", 0.421, 0.1218, 0.645], ["C", "4e", 0.4461, 0.233, 0.0972], ["H", "4e", 0.0919, 0.6054, 0.5749], ["H", "4e", 0.1269, 0.1658, 0.2944], ["H", "4e", 0.1324, 0.611, 0.7016], ["H", "4e", 0.2869, 0.6315, 0.1195], ["H", "4e", 0.3667, 0.1196, 0.95], ["H", "4e", 0.489, 0.1148, 0.7278], ["H", "4e", 0.467, 0.6229, 0.3591], ["N", "4e", 0.036, 0.643, 0.8125], ["N", "4e", 0.0603, 0.2027, 0.2176], ["N", "4e", 0.0637, 0.7069, 0.4496], ["N", "4e", 0.1281, 0.542, 0.642], ["N", "4e", 0.2451, 0.1378, 0.4325]], "relaxed_in": "r²SCAN+rVV10", "starting_structure": "a measured one from the Crystallography Open Database"}, "ground_state": {"method": "r²SCAN+rVV10", "program": "dft", "energy_above_hull_meV_per_atom": 174, "magnetic_order": "none"}, "notes_on_the_results": {"notes": ["Every transition is moved up by 0.86 eV, which makes the least direct gap 3.53 eV, as in HSE06. The band gap in HSE06 is 3.49 eV, and without phonons nothing is absorbed between the two.", "The transition across r²SCAN+rVV10's least direct gap, at Γ, is weak: its Kane energy 2|p|²/m is 0.26 eV, as a mean over polarisations. The first transition at that point whose mean Kane energy is 1 eV or more lies 1.35 eV higher.", "Some polarisation reaches 1 per μm at 3.53 eV, and at 3.90 eV all of them do, a spread of 0.36 eV. The first polarisation lies at 40° from c and the last at 19° from a, 84° apart.", "Up to 11 eV, the mean ε₂, smoothed by 0.1 eV, has 6 peaks, of which the lowest in energy and the most prominent are 1.5 at 3.8 eV, 2.2 at 4.3 eV, 3.4 at 5.3 eV and 3.7 at 6.5 eV.", "The remaining notes are on the crystal's structure and ground state.", "Its volume ends 6% smaller than in the measured structure from which it began. The calculation leaves out thermal and zero-point expansion."]}, "run_times": {"this_property": ["HSE06 single point with band energies (76 atoms, 18 k-points, bands at 7 k-points): 34 s on 32 vCPUs (AMD EPYC).", "r²SCAN+rVV10 single point with independent-particle optics (76 atoms, 24 k-points, 299 bands, k·p interpolation between the k-points): 50 s on 16 vCPUs (AMD EPYC).", "r²SCAN+rVV10 single point with independent-particle optics (76 atoms, 24 k-points, 1 k-point for the optics, 105 empty bands): 32 s on 16 vCPUs (AMD EPYC).", "Together these used 40 vCPU-minutes."]}}